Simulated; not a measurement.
{"formula": "Y2IrPt3Ga4", "space_group": "P-4m2", "property": "orbital make-up of the electronic states", "method": {"name": "r²SCAN, with Löwdin's projections of the states", "program": "our DFT code", "known_error": "In our tests on 61 crystals, our DFT code and VASP agreed within 0.05 eV on a centre and 1 point on a share nine times in ten, but another choice of orbitals often changes a share by 10 to 60% of itself, and typically moves a centre by 0.1 eV, or by 0.3 for an early metal's d and 0.7 for a metal's p."}, "notes": ["Our DFT code projects the states on free atoms' orbitals, made orthogonal by Löwdin's method, and our own script averages over energy, so counts and shares are approximate.", "A shell's centre is the mean energy of the middle 80% of its filled states, over all its element's atoms, and its marks are the means around their 10% and 90% points. Its count includes its share of the bonds, so a formally empty shell has one too.", "Energies are from the Fermi level, and states are counted down to −12 eV, or −17 for Y 4d, Ga 4s and Ga 4p. A shell may have gaps between its marks, so its centre is a mean and needn't be a level. Weight in a distant band can pull a mark far out, and the centre too.", "Densities of states are of both spins, and are converged to about 5%, except beside narrow peaks and in dips. Those at the Fermi level are averaged over about 0.1 eV, so beside a steep edge they take in its tail.", "The rest of the states lies in shells that aren't named, such as most elements' outer s, or in no orbital, as between the atoms. Most metals' empty p shells aren't projected on, so their neighbours' counts and shares take in part of that weight.", "The d shell of Y is wide enough to take in part of the neighbours' states, so its weight in the filled states and at the Fermi level can be too high.", "These states are calculated without spin–orbit coupling, which would split Ir 5d and Pt 5d."], "structure": {"cell": {"a": 4.159, "c": 10.511}, "sites": [["Y", "2g", 0, 0.5, 0.2424], ["Ir", "1a", 0, 0, 0], ["Pt", "1b", 0.5, 0.5, 0], ["Pt", "2g", 0, 0.5, 0.6372], ["Ga", "1c", 0.5, 0.5, 0.5], ["Ga", "1d", 0, 0, 0.5], ["Ga", "2g", 0, 0.5, 0.8697]], "relaxed_in": "r²SCAN", "starting_structure": "a calculated one from the Alexandria database"}, "values": {"filled_shells": {"Y 4d": {"electrons_per_atom": 1.9, "centre_eV": -2.82, "lower_mark_eV": -7.1, "upper_mark_eV": -0.3}, "Ir 5d": {"electrons_per_atom": 8.1, "centre_eV": -2.74, "lower_mark_eV": -5.2, "upper_mark_eV": -1.3}, "Pt 5d": {"electrons_per_atom": 8.9, "centre_eV": -3.84, "lower_mark_eV": -5.5, "upper_mark_eV": -2.1}, "Ga 4s": {"electrons_per_atom": 1.1, "centre_eV": -7.18, "lower_mark_eV": -9.6, "upper_mark_eV": -1.8}, "Ga 4p": {"electrons_per_atom": 2.3, "centre_eV": -3.62, "lower_mark_eV": -7.1, "upper_mark_eV": -0.5}}, "states_at_the_fermi_level_per_eV_per_atom": 0.57, "mean_states_per_eV_per_atom_in_ranges_from_the_fermi_level": {"−1.5 to 0 eV": 0.45, "−0.3 to 0 eV": 0.5, "0 to 0.3 eV": 0.47, "0 to 1.5 eV": 0.44}, "shares_at_the_fermi_level_percent": {"Ga 4p": 37, "Y 4d": 30, "Pt 5d": 15, "Ir 5d": 7, "Ga 4s": 4, "the rest": 8}, "states_at_the_fermi_level_per_eV_per_atom_of_its_element": {"Y 4d": 0.85, "Ir 5d": 0.37, "Pt 5d": 0.28, "Ga 4s": 0.055, "Ga 4p": 0.52}}, "ground_state": {"method": "r²SCAN", "program": "our DFT code", "energy_above_hull_meV_per_atom": 5, "magnetic_order": "none"}, "notes_on_the_results": {"notes": ["Within 1.5 eV of the Fermi level the density of states, per eV and atom and averaged over about 0.1 eV, is highest (0.57) at the Fermi level. Within 1.5 eV of the Fermi level it is lowest (0.36) at +0.50 eV."]}, "run_times": {"this_property": ["Our DFT code, r²SCAN single point with density of states (10 atoms, 324 k-points, 1,792-point k-mesh for the density of states): 32 s on 16 vCPUs (AMD EPYC)."]}}